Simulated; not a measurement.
{"formula": "K3ZnH5", "space_group": "I4/mcm", "property": "refractive index and optical absorption", "method": {"name": "r²SCAN by independent particles, moved to HSE06's gap, without excitons, local fields, phonons or spin–orbit coupling", "program": "dft", "known_error": "In our tests on 54 crystals with direct gaps over 1.2 eV, it missed the refractive index measured below the gap by 3% on average, while Abbe numbers were about a quarter too high, and absorption near the edge was often only half the measured."}, "notes": ["Coordinates of k are in the reciprocal axes of the conventional cell.", "The remaining notes are on the crystal's structure and ground state.", "The gap in r²SCAN is typically 20 to 30% too narrow, by our tests."], "structure": {"cell": {"a": 7.462, "c": 11.124}, "sites": [["K", "4a", 0, 0, 0.25], ["K", "8h", 0.179, 0.679, 0], ["Zn", "4b", 0, 0.5, 0.25], ["H", "4c", 0, 0, 0], ["H", "16l", 0.125, 0.625, 0.3379]], "relaxed_in": "r²SCAN", "starting_structure": "a measured one, of the deuterated compound, from the Crystallography Open Database"}, "values": {"refractive_index_at_long_wavelengths": 1.67, "electronic_permittivity": 2.79, "refractive_index_at_589_nm": 1.71, "refractive_index_at_589_nm_by_polarisation": {"across c": 1.71, "along c": 1.72}, "birefringence_at_long_wavelengths": 0.015, "birefringence_at_589_nm": 0.017, "abbe_number": 24, "onset_of_direct_absorption_at_1_per_μm_eV": 4.85, "onset_above_band_gap_eV": 0.04, "onset_of_direct_absorption_at_10_per_μm_eV": 5.62, "direct_absorption_at_589_nm_per_μm": 0, "efficiency_of_an_ideal_solar_cell_0.5_μm_thick_by_direct_absorption_percent": 0.0}, "ground_state": {"method": "r²SCAN", "program": "dft", "energy_above_hull_meV_per_atom": 0, "magnetic_order": "none"}, "notes_on_the_results": {"notes": ["Every transition is moved up by 0.64 eV, which makes the least direct gap 4.85 eV, as in HSE06. The band gap in HSE06 is 4.81 eV, and without phonons nothing is absorbed between the two.", "The transition across r²SCAN's least direct gap, at a point near k = (0.18, 0, 0), is weak: its Kane energy 2|p|²/m is 0.60 eV, as a mean over polarisations (0.90 across c and 0.00 along c). The first transition at that point whose mean Kane energy is 1 eV or more lies 0.36 eV higher.", "Some polarisation reaches 1 per μm at 4.85 eV, and at 5.04 eV all of them do, a spread of 0.19 eV. By axis, it is first reached at 4.85 eV across c and 5.04 eV along c.", "Up to 12 eV, the mean ε₂, smoothed, has a peak of 5.6 at 6.5 eV.", "The onsets share the error of HSE06's gap. In our tests on crystals other than halides to which it gave 4 to 6 eV, HSE06 missed 14 measured band gaps by 0.4 eV on average, nearly always too narrow, and 28 edges of absorption by as much, either way."]}, "run_times": {"this_property": ["HSE06 single point with band energies (18 atoms, 16 k-points, bands at 4 k-points): 12 s on 16 vCPUs (AMD EPYC).", "r²SCAN single point with independent-particle optics, 2 runs (18 atoms, 75 k-points): 11 s (1 k-point for the optics, 35 empty bands) and 80 s (63 empty bands) on 4 vCPUs (AMD EPYC).", "Together these used 9.3 vCPU-minutes."]}}